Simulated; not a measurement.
{"property": "core-level binding energies and their shifts (XPS)", "surface": "β-Si₃N₄(10-10) with 4.5 NH₂ and 4.5 NH per nm²", "species": "SiCl4 (silicon tetrachloride), adsorbed whole. Its Si is bonded to 2 N of the surface.", "series": ["Core levels after adsorption of the chlorosilanes on β-Si₃N₄(10-10) with 4.5 NH₂ and 4.5 NH per nm², changing the number of Cl", "Core levels after adsorption of the compounds MCl4 on β-Si₃N₄(10-10) with 4.5 NH₂ and 4.5 NH per nm², changing the central atom M", "Core levels after adsorption of SiCl4 on NHx-ended silicon nitride, changing its form and face"], "slab": "The slab was cut from the bulk crystal, with six planes of Si. Its lowest layers are held at the bulk's places, and their cut bonds are capped with H. Its top was annealed with the learned potential PET-MAD-S 1.6, and r²SCAN+rVV10 then chose among several forms. Here its cell has 37 Si, 54 N, 30 H and 4 Cl in all, on 1.32 nm², which makes 0.76 of the added species per nm².", "definition": "A binding energy is the energy that takes one electron out of that atom's core shell, with the other electrons relaxed and the nuclei held, as in the main line of an X-ray photoelectron spectrum (XPS). It counts from the clean face's vacuum level, with the substrate's own lines held where they are on the clean face, as spectra are aligned in practice. A measured spectrum counts from the sample's Fermi level, and so lies several eV lower, so it's the distances between the lines here, the substrate's included, that compare with one. A shift is this line less the other, so that a positive one is a higher binding energy. Its initial-state part is the change in the depth of the shell's Kohn–Sham level without a hole, and its final-state part is the rest, which is negative where the hole is better screened. Satellites, multiplets and vibrations are left out.", "method": "Plane-wave PAW DFT in VASP 6.6.1, in r²SCAN, HSE06 and PBEsol, all on that one structure, with a cutoff of 450 eV, real-space projectors, Gaussian smearing of 0.05 eV, the Γ point, and the Coulomb kernel cut off across the vacuum. The PAW files are Si_GW, N_GW, H and Cl_GW. Each energy is the difference of two self-consistent total energies, with and without the hole (ΔSCF). The hole is spherical and has no spin, and the rest of the core is frozen. The runs have no spin. The electron leaves the slab. Our own classical correction turns the thin slab, with a hole in every cell, into a thick solid with one hole. It treats the hole as a charge in a layered dielectric (after Komsa and Pasquarello, Phys. Rev. Lett. 110, 095505, 2013), whose permittivity is the slab's own answer to a field in r²SCAN. With a hole the bands' fillings are held, with few or no empty bands, so VASP's warnings of too few bands and of their order are expected. The energy is minimised until a step gains under 3 meV, or for at most 16 steps (twice, if those still gain over 30), in PBEsol from the ground state's orbitals, and then in each other functional from the last one's. That aims at the state which grows out of the ground state, though where the hole pulls an empty level down, electrons can drift into it. Charges are Bader's, from critic2, and count the hole's own. They're only a rough guide to a shift, since a hole makes its atom's basin swell, and the border between two atoms of one element moves easily. So a species' gain of Bader electrons overstates what the hole draws from the slab, most of all where its atom is bonded to the surface. A bond here is a distance within about 0.4 Å of the sum of two covalent radii.", "scale": "The calculation gives only differences, so each functional is made to match one measured line of each element, which no shift depends on: Si 2p3/2 at 107.1 eV in SiH4 gas (our estimate from the 107.3 eV that Ozaki et al., 2016 give for Si 2p, which we take for the doublet's centre); Cl 2p3/2 at 207.39 eV in HCl gas (as given by Beach, 1985); N 1s at 405.52 eV in NH3 gas (as given by Jana and Herbert, 2023).", "known_errors": "Our lab check was on OH, water and small molecules on oxides, half of them on TiO₂. r²SCAN missed 14 measured shifts between two lines of one element in one sample by 0.30 eV on average, or 11% of their mean size (HSE06 by 0.31 eV and PBEsol by 0.29 eV), and by 1.1 at most, and had the right sign in 14 of the 14 of 0.2 eV or more. It missed 4 distances between lines of unlike elements by 0.34 eV on average, or 0.16% (HSE06 by 0.26 eV and PBEsol by 0.53 eV), and by 0.5 at most. That met our own marks. It had no case like this one, with such a species on this sort of substrate, so these values' errors may be larger. On the molecules by which we chose the PAW files, r²SCAN's shifts differed on average from those of all-electron PySCF, whose whole core relaxes, by 0.18 eV for Si (7%; 6 molecules; 0.11 eV in the final-state part alone), 0.09 eV for Cl (3%; 7 molecules; 0.03 eV in the final-state part alone) and 0.04 eV for N (1%; 8 molecules; 0.02 eV in the final-state part alone). In tests on a few insulators and semiconductors, a line moved by 0.03 eV on average and 0.16 at most with the holes twice as far apart, at the same coverage (21 holes, in PBEsol); by 0.03 eV on average and 0.10 at most with a thicker slab (9 holes, in PBEsol); by 0.01 eV on average and 0.08 at most with a finer k-mesh (15 holes, in PBEsol); by 0.03 eV on average and 0.13 at most with a cutoff of 600 eV and exact projectors (9 holes, in r²SCAN). Between our thin slabs of one compound, the distance of the substrate's own lines from each other varies by up to about 0.4 eV (0.7 in SrTiO₃). No shift of a surface species from a free molecule was checked against measurements, and such a one also has the error of the face's vacuum level. The lines are for this coverage, and include the field of the species in the other cells. In three PBEsol tests outside metals, a quarter of the coverage moved a line by 0.14 to 0.37 eV, or 14 to 27% of the species' change to the vacuum level. A line also depends on its structure: bonds 0.02 Å shorter moved one molecule's Hf 4f by 0.22 eV.", "substrate": {"about": "Its own lines are of a hole on one atom near the clean slab's middle, which is only 4 Å under its outermost atoms, moved by their initial-state shifts to the mean of that element's atoms there.", "binding_energy_eV": {"Si 2p3/2": {"r²SCAN": 105.57, "HSE06": 105.59, "PBEsol": 105.45}, "N 1s": {"r²SCAN": 401.35, "HSE06": 401.4, "PBEsol": 401.47}}, "electronic_permittivity_in_the_slab's_middle_in_r²SCAN": 3.7, "change_of_the_vacuum_level_from_the_clean_face's_in_r²SCAN_eV": 1.86}, "lines": [{"line": "Si 2p3/2", "atom": "Si1", "which_is": "Si in SiCl4, bonded to 4 Cl, and to 2 N of the surface", "atoms_like_it_with_itself": 1, "bond_lengths_ang": {"Cl": [2.14, 2.17, 2.25, 2.27], "surface N": [1.93, 1.95]}, "height_over_the_clean_face's_outermost_heavy_atom_ang": 1.3, "binding_energy_eV": {"r²SCAN": 106.88, "HSE06": 106.99, "PBEsol": 106.66}, "shifts": [{"from": "the substrate's own line", "eV": {"r²SCAN": 1.32, "HSE06": 1.4, "PBEsol": 1.21}, "initial-state_part_in_r²SCAN_eV": 1.51, "final-state_part_in_r²SCAN_eV": -0.19}, {"from": "free SiCl4's Si bonded to 4 Cl", "eV": {"r²SCAN": -3.32, "HSE06": -3.29, "PBEsol": -3.32}, "initial-state_part_in_r²SCAN_eV": -1.97, "final-state_part_in_r²SCAN_eV": -1.35}], "in_r²SCAN": {"bader_charge_without_and_with_the_hole_e": [2.9, 2.23], "species'_gain_of_bader_electrons_with_the_hole": 0.46, "correction_for_the_hole's_images_already_included_eV": 2.54}}, {"line": "Cl 2p3/2", "atom": "Cl2", "which_is": "Cl in SiCl4, bonded to Si", "atoms_like_it_with_itself": 4, "bond_lengths_ang": {"Si": [2.17]}, "height_over_the_clean_face's_outermost_heavy_atom_ang": 2.7, "binding_energy_eV": {"r²SCAN": 202.45, "HSE06": 202.42, "PBEsol": 202.49}, "shifts": [{"from": "free SiCl4's Cl bonded to Si", "eV": {"r²SCAN": -4.27, "HSE06": -4.3, "PBEsol": -4.21}, "initial-state_part_in_r²SCAN_eV": -3.13, "final-state_part_in_r²SCAN_eV": -1.14}], "in_r²SCAN": {"bader_charge_without_and_with_the_hole_e": [-0.75, 0.01], "species'_gain_of_bader_electrons_with_the_hole": 0.12, "range_of_the_like_atoms'_initial-state_shifts_from_this_one_eV": [-0.02, 0.15], "correction_for_the_hole's_images_already_included_eV": 2.67}}, {"line": "N 1s", "atom": "N3", "which_is": "surface N bonded to 2 H and Si, and to Si of the species", "atoms_like_it_with_itself": 2, "bond_lengths_ang": {"H": [1.02, 1.03], "Si": [1.8], "species Si": [1.93]}, "hydrogen_bonds": ["donated to N, 2.04 Å from the H"], "height_over_the_clean_face's_outermost_heavy_atom_ang": 0.0, "binding_energy_eV": {"r²SCAN": 403.35, "HSE06": 403.4, "PBEsol": 403.32}, "shifts": [{"from": "the substrate's own line", "eV": {"r²SCAN": 2.0, "HSE06": 2.0, "PBEsol": 1.84}, "initial-state_part_in_r²SCAN_eV": 1.39, "final-state_part_in_r²SCAN_eV": 0.61}], "in_r²SCAN": {"bader_charge_without_and_with_the_hole_e": [-1.76, -1.58], "range_of_the_like_atoms'_initial-state_shifts_from_this_one_eV": [0.0, 0.18], "correction_for_the_hole's_images_already_included_eV": 2.38}}], "agreement_of_the_functionals": {"shifts_whose_sign_they_agree_on": 4, "shifts_whose_sign_they_disagree_on": 0, "their_mean_span": "0.12 eV, or 4% of the shifts' mean size"}, "clean_face's_top_atoms'_binding_energies_in_r²SCAN_eV": ["N bonded to 2 H and Si, 0.0 Å deep: 402.44", "Si bonded to 4 N, 1.7 Å deep: 105.68", "N bonded to H and 2 Si, 2.2 Å deep: 401.51", "N bonded to 3 Si, 2.4 Å deep: 401.51", "Si bonded to 4 N, 2.9 Å deep: 105.57", "Si bonded to 4 N, 3.2 Å deep: 105.54"], "structure": {"about": "In Å, with z along the outward normal. The atoms with lines are numbered, and the rest of the species and the slab's nearest atoms follow.", "cell_ang": [[11.558, 0.0, 0.0], [-1.572, 11.451, 0.0], [0.0, 0.0, 22.0]], "atoms": ["Si1 0.00 0.00 0.00", "Cl2 1.02 -1.26 1.44", "N3 -0.90 1.11 -1.30", "Cl -1.08 1.07 1.51", "Cl -1.63 -1.51 -0.38", "Cl 1.69 1.52 -0.10", "H -0.50 2.02 -1.04", "H -1.87 1.18 -0.99", "Si -0.94 1.16 -3.10", "N 1.04 -0.96 -1.34", "H 0.71 -1.91 -1.19", "H 1.97 -0.93 -0.93", "N 0.68 0.82 -3.54", "H -2.49 -2.97 -2.58", "N -1.50 2.73 -3.49", "N -3.19 2.70 -1.32", "H -2.60 3.25 -0.71", "H 2.54 2.67 -2.59", "N -2.02 -0.02 -3.71", "Si 1.22 -0.75 -3.12", "Si -3.15 3.05 -3.01", "H 2.46 -3.39 -0.91", "N -2.52 -2.81 -3.58"]}, "run_times": ["the ground state of a slab in VASP, in PBEsol and then r²SCAN and then HSE06, with its answer to a field (125 atoms): 992 s on 16 vCPUs (AMD EPYC).", "a core hole of a slab in VASP, in PBEsol and then r²SCAN and then HSE06, 3 runs (125 atoms): 399 to 586 s each on 16 vCPUs (AMD EPYC, Intel Xeon)."]}